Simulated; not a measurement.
{"formula": "Sc3ZnC", "space_group": "Imma", "property": "optical response and colour of a metal", "method": {"name": "r²SCAN", "program": "dft", "known_error": "In our tests on 21 metals, its reflectance near 633 nm missed the measured one by 4 percentage points in the median, but by 19 to 28 in copper, TiN and AuAl₂, and in an earlier test by 38 in VN."}, "notes": ["The spectrum is that of independent particles, without local fields or spin–orbit coupling. The free electrons' damping isn't calculated, but taken as 0.1 eV. The transitions between bands are smeared by 0.1 eV, and their lifetimes, which would smooth peaks and dips, are left out.", "A reflectance is a flat surface's at normal incidence, and the colour is that of its mirror reflection in daylight. They and ε are means over polarisations. The film is free-standing and has that mean ε, and the sunlight is AM1.5G. The sphere is far smaller than the wavelength, and a value for a range is a mean over photon energy. The dip is the lowest clear local minimum from 390 to 750 nm, and its place is only rough.", "The lowest plasmon is taken as the first energy at which ε₁ rises through zero with an ε₂ under 2, or under 5 if that zero is sharp. The strongest peak of energy loss can lie far higher. Over 8 eV ε₁ often grazes zero, so the plasmon can be many eV wide, and another zero could have counted. Its energy hasn't been tested against measurement."], "structure": {"cell": {"a": 6.383, "b": 8.871, "c": 6.32}, "sites": [["Sc", "4e", 0, 0.25, 0.0655], ["Sc", "8g", 0.25, 0.5327, 0.25], ["Zn", "4e", 0, 0.25, 0.5065], ["C", "4a", 0, 0, 0]], "relaxed_in": "r²SCAN", "starting_structure": "a calculated one from the Open Quantum Materials Database"}, "values": {"unscreened_plasma_energy_of_free_electrons_eV": 2.06, "least_unscreened_plasma_energy_over_polarisations_eV": 1.7, "polarisation_of_plasmon_and_onset": "along a", "lowest_plasmon_eV": 13.87, "interband_onset_eV": null, "reflectance_percent": {"450 nm": 49, "550 nm": 47, "633 nm": 41, "650 nm": 41}, "permittivity_at_633_nm": {"ε1": 8.5, "ε2": 13}, "dip_in_reflectance": {"wavelength_nm": 650, "reflectance_percent": 41}, "interband_ε2": {"0.5 eV": 20, "0.75 eV": 13, "1 eV": 17, "1.25 eV": 18, "1.5 eV": 18, "2 eV": 14, "3 eV": 14, "5 eV": 9.3}, "colour_CIELAB": {"L*": 74, "a*": -4, "b*": -3, "C*": 6}, "sunlight_absorbed_by_an_opaque_piece_percent": 53, "daylight_through_a_10_nm_film_percent": 25, "width_of_hyperbolic_range_eV": 0.0, "absorption_of_a_small_sphere_in_water_um2_per_um3": {"400 to 700 nm": 14, "700 to 1350 nm": 5.2}, "mean_interband_ε2_from_800_to_2500_nm": 16}, "ground_state": {"method": "r²SCAN", "program": "dft", "energy_above_hull_meV_per_atom": 0, "magnetic_order": "none"}, "notes_on_the_results": {"notes": ["The free electrons' plasma energy is 2.06 eV (2.3 along a, 2.1 along b and 1.7 along c). The plasmon is given for light polarised along a, where the crystal conducts best. That polarisation's ε₁ first rises through zero at 0.63 eV, but with an ε₂ of 9.8 that is too damped to count as a plasmon. The lowest zero that is sharp, or has little loss, is the plasmon at 13.87 eV.", "Up to 8 eV, the mean ε₂ of the transitions between bands has local peaks of 18 at 1.4 eV, 20 at 2.4 eV and 9.9 at 5.1 eV. For light polarised along a, the ε₂ of the transitions between bands is already over 1 at 0.3 eV, the lowest energy that is looked at, so no onset is given. A clear window, in which it stays under 1 just above the plasmon, is looked for only where the plasmon lies under 5 eV.", "At 633 nm, depending on the polarisation, it reflects 41% along a, 40% along b and 43% along c, a contrast of 3 points.", "Between 0.5 and 5 eV, a small sphere of it in water absorbs with its most prominent peak at 3.72 eV, where its cross-section for each volume is 53 μm² per μm³ and ε is −1.8 + 6.7i for the polarisation that absorbs most. The sphere's plasmon needs ε₁ near −3.5 and a small ε₂.", "From 2.49 eV to 3.01 eV, ε₁ is negative for one polarisation and positive for another, and that is the widest of several such stretches. But to count as hyperbolic it has to be larger in size than ε₂ in both, and no such range is 0.05 eV wide. Within that stretch it comes nearest at 2.57 eV, where ε is 1.4 + 18i along a, −1.2 + 15i along b and −1.9 + 21i along c."]}, "run_times": {"this_property": ["r²SCAN single point with independent-particle optics (10 atoms, 7×7×7 k-mesh, 133 bands, k·p interpolation between the k-points): 92 s on 4 vCPUs (AMD EPYC)."]}}